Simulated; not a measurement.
{"material": "amorphous B₅₀Si₂₉Zn₁₄P₇ oxide", "nominal_atomic_percent": {"B": 18.9, "O": 62.19, "P": 2.65, "Si": 10.96, "Zn": 5.29}, "how_its_cells_were_made": "The learned potential PET-MAD-S 1.6 cooled 6 melts of about 100 atoms (starting temperature 3700 to 4300 K) at 100 to 120 K/ps, with its pressure corrected to DFT's, to 45% of their starting temperature, and then to 300 K in a few ps. VASP, in r²SCAN+rVV10 without spin, then relaxed each glass's atoms and volume at 0 K. Springs kept the hot anions from pairing. So fast a quench leaves more disorder than a real glass has, and the composition may really crystallise or unmix.", "cell": "Number 1 of 6. One cell's values scatter about the glass's.", "atoms_in_the_cell": {"B": 19, "O": 63, "P": 3, "Si": 11, "Zn": 5}, "structure": {"method": "A learned potential's quench, last relaxed in r²SCAN+rVV10 by our DFT code.", "cubic_cell_side_angstrom": 11.011, "positions_angstrom": {"B": [[7.4, 3.25, 5.28], [1.44, 5.48, 0.13], [4.79, 10.63, 8.44], [5.6, 3.01, 0.62], [7.2, 8.18, 1.83], [7.72, 1.73, 7.4], [0.06, 2.77, 2.68], [2.72, 0.56, 9.16], [8.57, 5.75, 0.66], [4.78, 1.63, 9.7], [5.91, 8.45, 8.69], [9.54, 3.44, 0.68], [0.08, 0.45, 8.75], [9.25, 5.09, 5.09], [4.68, 6.88, 7.32], [0.04, 4.96, 9.08], [4.26, 7.81, 10.49], [9.55, 6.33, 3.0], [0.63, 9.3, 7.74]], "O": [[10.19, 5.73, 5.86], [10.69, 6.96, 3.28], [2.56, 4.73, 0.35], [5.6, 9.64, 7.89], [3.93, 6.23, 2.08], [5.14, 4.26, 0.93], [5.61, 6.28, 4.19], [7.32, 2.8, 3.89], [3.42, 10.56, 8.5], [2.84, 1.53, 5.17], [5.19, 8.59, 9.92], [8.59, 4.43, 0.45], [0.41, 5.0, 10.4], [8.82, 5.58, 3.88], [5.49, 2.56, 10.36], [4.35, 6.44, 10.52], [3.44, 10.71, 3.58], [2.12, 8.61, 2.49], [8.02, 2.61, 8.42], [6.48, 4.26, 5.6], [3.42, 1.53, 9.85], [10.33, 3.52, 1.77], [10.98, 10.48, 7.59], [0.65, 5.75, 8.14], [0.1, 1.39, 2.57], [1.75, 6.28, 5.85], [10.03, 4.16, 8.7], [9.69, 8.26, 10.29], [4.68, 8.51, 3.07], [0.99, 3.81, 6.31], [6.95, 0.27, 3.12], [8.04, 9.99, 5.23], [4.85, 0.03, 5.63], [8.04, 6.5, 10.57], [10.4, 1.59, 8.38], [1.39, 0.59, 9.21], [1.11, 8.6, 6.73], [10.32, 10.68, 9.92], [0.73, 8.77, 9.05], [5.44, 0.75, 8.87], [3.21, 8.48, 0.09], [0.67, 9.2, 0.48], [6.34, 7.14, 1.73], [9.04, 6.47, 1.69], [3.51, 7.64, 7.43], [4.86, 1.69, 3.71], [7.93, 0.38, 7.58], [4.61, 5.78, 6.55], [2.93, 8.42, 4.96], [3.96, 4.26, 4.51], [9.61, 2.48, 10.72], [9.47, 10.44, 3.05], [6.21, 2.23, 1.55], [7.52, 8.73, 3.01], [7.7, 8.77, 0.64], [1.3, 6.72, 0.7], [10.15, 1.07, 5.04], [0.64, 3.4, 3.72], [8.84, 3.83, 5.49], [0.75, 10.22, 4.16], [7.3, 2.08, 6.16], [7.48, 8.52, 9.12], [5.8, 7.26, 7.97]], "P": [[4.0, 0.77, 4.61], [10.85, 9.31, 10.21], [8.12, 8.02, 10.37]], "Si": [[2.38, 7.69, 6.28], [1.91, 8.17, 0.96], [3.28, 9.11, 3.56], [9.47, 2.69, 9.11], [10.7, 0.31, 3.7], [5.15, 6.97, 2.85], [5.14, 5.04, 5.19], [0.61, 5.35, 6.54], [6.38, 1.79, 3.1], [7.98, 10.16, 3.63], [4.02, 5.37, 0.7]], "Zn": [[2.34, 3.42, 4.8], [9.39, 10.96, 6.4], [10.59, 2.86, 5.42], [6.56, 10.6, 6.37], [0.22, 8.56, 3.74]]}}, "density": {"method": "The volume that VASP's r²SCAN+rVV10 gave after the learned potential's quench.", "known_error": "It was 4% from the measured density (root mean square) in 45 oxide glasses and dense films.", "g_per_cm3": 2.42}, "thermal_conductivity": {"method": "Calculated by the harmonic theory of Allen and Feldman, in r²SCAN+rVV10 without spin, by our plane-wave PAW DFT code. That relaxed the cell's atoms again at its volume, to 0.003 eV/Å, and found its force constants by perturbation theory, at 500 eV and Γ. They were interpolated to 4×4×4 wavevectors, with the long-ranged forces of the Born charges. A mode's diffusivity sums its couplings to the others by the heat flux, and we gave that sum's delta function a Gaussian's standard deviation of 1.7 meV, which is four spacings of the lower half of the modes. The modes have Bose–Einstein statistics, and the structure is frozen at every temperature. Anharmonicity, the long free paths of sound waves, any electrons' heat and a film's interfaces are left out.", "known_error": "It usually reads low, and it failed its check on films. For about 55 bulk oxide glasses at room temperature, it gave a median 0.8 of the measured value, and 0.65 to 1.1 for eight in ten. About a quarter of those were measured as diffusivities, which we multiplied by our own heat capacities. For 19 oxide and nitride films the median was 0.8 too, but that range was 0.5 to 1.6, and it predicted the changes between one laboratory's films no better than assuming none. In–Zn and In–Ga–Zn oxides read 0.45 to 0.75, and no oxide of Hf or Zr could be checked. Other temperatures are nearly unchecked, and the cold values can be much lower still, as Si₃N₄'s was at 100 K.", "at_300_k_w_per_m_k": 0.684, "along_x_y_and_z_at_300_k_w_per_m_k": [0.693, 0.745, 0.614], "by_temperature_w_per_m_k": {"100 K": 0.357, "150 K": 0.477, "200 K": 0.565, "250 K": 0.631, "300 K": 0.684, "400 K": 0.762, "500 K": 0.816, "600 K": 0.853}}, "dielectric_response": {"method": "Perturbation theory in r²SCAN+rVV10 by our DFT code, on a shifted 2×2×2 mesh, with the ions' part from the harmonic modes at Γ. One soft mode can dominate that part in a cell.", "known_error": "These weren't themselves checked against measurements. In 356 oxide cells both constants were a median 2% above those of a method in VASP, whose static constant erred by about 25% against measured oxides. That one was 1.6 to 1.8 times too high for five of nine films with much La or Zr, and only 0.4 to 0.6 of the four highest measured constants, those of Nb₂O₅, SrTa₂O₆, LaLuO₃ and a bismuth borate.", "electronic_dielectric_constant": 2.3, "static_dielectric_constant": 4.56, "mean_born_charges_e": {"B": 2.33, "O": -1.6, "P": 3.64, "Si": 3.27, "Zn": 1.95}}, "run_times": ["r²SCAN+rVV10 relaxation, perturbation theory with a field and Allen–Feldman sums in our DFT code (101 atoms): 451 s on 16 vCPUs (AMD EPYC)."]}